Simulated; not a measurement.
{"formula": "Zr3Pd2Al", "space_group": "P4/mmm", "property": "electric field gradients and quadrupole couplings", "method": {"name": "r²SCAN", "program": "our DFT code", "known_error": "In our tests on 74 crystals, 83 quadrupole couplings of various elements lay typically 10% from the measured ones, and within 25% four times in five, though small ones can be far off."}, "notes": ["The gradients are for atoms at rest. Vzz is the tensor's principal value of largest size. A coupling is the size of eQVzz/h, for the isotope's tabulated quadrupole moment Q (Stone, IAEA, INDC(NDS)-0833, 2021). A site's number counts its element's sites in the structure's order.", "The gradient at Pd is what is left of large parts that cancel. In our repeats of gradients over 0.3 × 10²¹ V/m² that passed our other checks, our DFT code's and VASP's sizes differed by over a quarter at 3 of 36 sites of Pd and 12 of 55 of Pt."], "caution": "Some of these results are doubtful; see the notes after them.", "values": {"sites": {"Zr1": {"Vzz_1e21_V_per_m2": -3.27, "asymmetry": 0.0, "isotope": "91Zr", "quadrupole_coupling_size_MHz": 13.9, "highest_NQR_line_MHz": 4.18}, "Zr2": {"Vzz_1e21_V_per_m2": -0.94, "asymmetry": 0.0, "isotope": "91Zr", "quadrupole_coupling_size_MHz": 4.02, "highest_NQR_line_MHz": 1.2}, "Pd": {"Vzz_1e21_V_per_m2": -0.54, "asymmetry": 0.0, "isotope": "105Pd", "quadrupole_coupling_size_MHz": 8.64, "highest_NQR_line_MHz": 2.59}, "Al": {"Vzz_1e21_V_per_m2": -2.5, "asymmetry": 0.0, "Vzz_axis": "along c", "isotope": "27Al", "quadrupole_coupling_size_MHz": 8.87, "highest_NQR_line_MHz": 2.66}}}, "structure": {"cell": {"a": 3.049, "c": 11.932}, "sites": [["Zr", "1a", 0, 0, 0], ["Zr", "2g", 0, 0, 0.3279], ["Pd", "2h", 0.5, 0.5, 0.1621], ["Al", "1d", 0.5, 0.5, 0.5]], "relaxed_in": "r²SCAN", "starting_structure": "a calculated one from the Alexandria database"}, "ground_state": {"method": "r²SCAN", "program": "our DFT code", "energy_above_hull_meV_per_atom": 93, "magnetic_order": "none"}, "notes_on_the_results": {"notes": ["By Löwdin's projections, Al's p orbital along the axis of Vzz holds 0.92 electrons, and the two across it 0.75 each on average. These counts move charge from anions to cations, so they compare only between sites with like neighbours, and to about 0.03 electron. In our tests an imbalance of under 0.2 electron followed the gradient poorly.", "At Zr1, Zr2 and Pd, a coarser mesh of k-points may change the gradient by up to a quarter, or by 0.04 × 10²¹ V/m² where it is small."]}, "run_times": {"this_property": ["Our DFT code, r²SCAN single point with electric field gradients (6 atoms, 3,610 k-points): 8 s on 16 vCPUs (AMD EPYC).", "Our DFT code, r²SCAN single point with electric field gradients (6 atoms, 1,734 k-points): 19 s on 4 vCPUs (Intel Xeon).", "Our DFT code, r²SCAN single point (6 atoms, 768 k-points): 15 s on 4 vCPUs (Intel Xeon).", "Together these used 4.4 vCPU-minutes."]}}